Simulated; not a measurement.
{"material": "amorphous As₄₈Te₅₂", "nominal_atomic_percent": {"As": 48.0, "Te": 52.0}, "how_its_cells_were_made": "A learned potential (a NEP) cooled 6 melts of about 100 atoms (starting temperature 1200 K) at 0.7 K/ps, under 0.3 GPa, and another, PET-MAD, annealed them. VASP, in r²SCAN+rVV10 without spin, then relaxed each glass's atoms and volume at 0 K. The melts were cooled under a load, which was chosen to bring six trial glasses near their measured densities. So fast a quench leaves more disorder than a real glass has, and the composition may really crystallise or unmix.", "cell": "Number 4 of 6. One cell's values scatter about the glass's.", "atoms_in_the_cell": {"As": 48, "Te": 52}, "structure": {"method": "A learned potential's quench, last relaxed in r²SCAN+rVV10 by our DFT code.", "cubic_cell_side_angstrom": 14.652, "positions_angstrom": {"As": [[0.15, 5.23, 0.3], [3.57, 12.3, 10.57], [5.8, 5.0, 10.64], [3.14, 6.26, 3.76], [2.23, 11.44, 0.54], [10.16, 11.14, 13.24], [7.75, 2.48, 6.2], [1.66, 3.45, 14.38], [0.62, 8.27, 5.54], [11.82, 2.36, 12.99], [1.05, 3.52, 11.81], [13.9, 6.58, 4.23], [9.51, 13.11, 6.79], [7.82, 3.69, 11.32], [9.56, 6.45, 10.87], [7.35, 1.48, 3.41], [13.44, 2.93, 1.77], [4.03, 7.87, 5.49], [5.57, 12.14, 13.9], [2.12, 13.48, 13.81], [10.15, 2.0, 5.78], [13.23, 13.44, 13.38], [0.03, 9.98, 8.83], [8.41, 3.48, 2.36], [6.9, 10.46, 7.21], [8.72, 7.63, 8.75], [0.86, 9.9, 3.68], [13.5, 9.62, 6.64], [2.33, 5.63, 11.44], [0.35, 1.5, 0.45], [0.88, 14.5, 3.32], [2.56, 11.39, 4.76], [5.32, 6.2, 6.87], [13.96, 1.13, 12.86], [4.21, 4.27, 12.4], [6.73, 14.65, 1.41], [10.21, 10.53, 2.09], [3.14, 2.23, 11.38], [3.88, 2.53, 9.05], [2.99, 0.28, 8.53], [4.1, 10.2, 14.11], [1.0, 13.23, 5.48], [8.73, 12.49, 4.48], [11.96, 7.3, 0.93], [8.15, 7.33, 1.38], [4.59, 4.85, 2.15], [4.22, 13.66, 12.54], [2.42, 3.79, 7.47]], "Te": [[4.59, 3.73, 5.88], [6.12, 8.4, 8.78], [2.34, 8.24, 2.19], [7.18, 11.15, 12.06], [13.02, 5.62, 6.5], [13.77, 1.8, 4.14], [3.0, 6.28, 8.18], [12.1, 13.37, 6.59], [11.04, 0.85, 9.01], [6.19, 7.29, 11.89], [7.3, 3.46, 13.89], [1.7, 6.95, 13.64], [9.42, 10.73, 7.99], [0.42, 0.52, 9.22], [6.74, 0.31, 7.3], [6.11, 12.41, 9.82], [10.34, 4.04, 4.14], [8.28, 0.81, 14.12], [10.88, 7.92, 3.18], [14.5, 3.18, 9.29], [12.94, 11.62, 4.46], [2.96, 0.37, 5.89], [9.28, 14.59, 10.91], [12.86, 4.83, 12.93], [0.55, 12.15, 12.18], [11.52, 7.92, 6.91], [10.08, 12.95, 0.45], [12.09, 9.97, 0.25], [11.2, 1.96, 0.84], [5.95, 6.7, 14.61], [2.37, 10.31, 7.83], [8.03, 9.91, 0.76], [6.28, 13.27, 5.05], [3.55, 12.54, 2.51], [9.9, 6.22, 14.4], [13.35, 8.23, 12.05], [8.76, 5.92, 6.82], [11.7, 12.45, 11.47], [1.09, 4.6, 4.22], [5.53, 9.04, 3.61], [7.85, 9.17, 5.11], [4.52, 1.13, 0.56], [3.92, 2.4, 2.98], [6.88, 1.38, 10.46], [3.3, 9.91, 11.63], [10.83, 8.79, 11.03], [6.76, 5.2, 3.57], [13.58, 13.17, 2.15], [9.48, 3.47, 8.2], [11.54, 4.88, 10.04], [9.67, 0.22, 3.55], [14.52, 7.49, 9.66]]}}, "density": {"method": "The volume that VASP's r²SCAN+rVV10 gave after the learned potential's quench.", "known_error": "It was about 4% under the measured density in 32 chalcogenide glasses and films.", "g_per_cm3": 5.4}, "thermal_conductivity": {"method": "Calculated by the harmonic theory of Allen and Feldman, in r²SCAN+rVV10 without spin, by our plane-wave PAW DFT code. That relaxed the cell's atoms again at its volume, to 0.003 eV/Å, and found its force constants by perturbation theory, at 300 eV and Γ. They were interpolated to 4×4×4 wavevectors. The long-ranged forces of the Born charges are left out in this cell, where the filled and empty levels at that k-point, which may be a defect's, lie within 0.5 eV, and the levels there are smeared by 0.05 eV. A mode's diffusivity sums its couplings to the others by the heat flux, and we gave that sum's delta function a Gaussian's standard deviation of 0.31 meV, which is four spacings of the lower half of the modes. The modes have Bose–Einstein statistics, and the structure is frozen at every temperature. Anharmonicity, the long free paths of sound waves, any electrons' heat and a film's interfaces are left out.", "known_error": "It usually reads low, and it failed its check on changes. For about 35 chalcogenide glasses and films at room temperature, it gave a median of about 0.75 of the measured value, and 0.6 to 1.15 for eight in ten. Most bulk selenides read about 0.7, as did Ge₂Sb₂Te₅, the best-measured film, while one laboratory's films and two Te-rich glasses mostly read high. It followed the changes among bulk Ge–Ga–Se glasses, but among like tellurides it did worse than assuming none. Other temperatures are unchecked, and many such glasses soften or crystallise below 600 K.", "at_300_k_w_per_m_k": 0.136, "along_x_y_and_z_at_300_k_w_per_m_k": [0.13, 0.144, 0.135], "by_temperature_w_per_m_k": {"100 K": 0.128, "150 K": 0.133, "200 K": 0.135, "250 K": 0.136, "300 K": 0.136, "400 K": 0.137, "500 K": 0.137, "600 K": 0.137}}, "run_times": ["r²SCAN+rVV10 relaxation, perturbation theory and Allen–Feldman sums in our DFT code (100 atoms): 1,300 s on 16 vCPUs (AMD EPYC)."]}